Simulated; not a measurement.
{"formula": "TlInSe2", "space_group": "I4/mcm", "property": "infrared spectrum", "method": {"name": "r²SCAN+rVV10, from the harmonic vibrations at Γ and the Born charges, with the response to a field in r²SCAN", "program": "dft", "known_error": "In our tests of r²SCAN on 200 measured infrared and Raman lines of 41 crystals, half of the frequencies were within 1.6% and nine in ten within 7%, soft ones worst, but no intensity was compared with a measurement."}, "notes": ["Only a few kinds of bond are examined in naming a mode's motion, so it may also stretch others.", "The lines are at their harmonic, transverse frequencies. Stability away from Γ wasn't calculated. Intensities are areas, averaged over directions and for a mole of the formula as it's written. A relative one has the largest as 100, and is null where symmetry forbids the line. Brackets give the direction of the field that is absorbed. Only the main shares of the kinetic energy are given.", "The values leave out spin–orbit coupling.", "The remaining notes are on the crystal's structure and ground state.", "Without spin–orbit coupling, a narrow gap in r²SCAN+rVV10 of a compound of Sb, Te, Hg or Tl can be too wide as well as too narrow.", "With spin–orbit coupling a gap in r²SCAN+rVV10 is usually too narrow, so it needn't be nearer the real one than the gap without."], "values": {"infrared_active_lines": 5, "strongest_line_cm-1": 176, "its_intensity_km_per_mol": 327, "total_intensity_km_per_mol": 799, "highest_polar_longitudinal_frequency_cm-1": 219, "lines": [{"frequency_cm-1": 21, "symmetry": "A2u (∥ c)", "relative_intensity": 10, "raman_active": false, "kinetic_energy": "Tl 57%, Se 24%, In 19%"}, {"frequency_cm-1": 28, "symmetry": "Eg", "relative_intensity": null, "raman_active": true, "kinetic_energy": "Tl 95%"}, {"frequency_cm-1": 44, "symmetry": "A2g", "relative_intensity": null, "raman_active": false, "kinetic_energy": "Tl 53%, Se 47%"}, {"frequency_cm-1": 51, "symmetry": "Eu (⊥ c)", "relative_intensity": 22, "raman_active": false, "kinetic_energy": "Tl 54%, In 23%, Se 23%"}, {"frequency_cm-1": 59, "symmetry": "Eg", "relative_intensity": null, "raman_active": true, "kinetic_energy": "In 62%, Se 33%"}, {"frequency_cm-1": 84, "symmetry": "A2g", "relative_intensity": null, "raman_active": false, "kinetic_energy": "Se 53%, Tl 47%"}, {"frequency_cm-1": 96, "symmetry": "B1g", "relative_intensity": null, "raman_active": true, "kinetic_energy": "Se 100%"}, {"frequency_cm-1": 96, "symmetry": "Eu (⊥ c)", "relative_intensity": 45, "raman_active": false, "kinetic_energy": "Se 86%"}, {"frequency_cm-1": 122, "symmetry": "B2g", "relative_intensity": null, "raman_active": true, "kinetic_energy": "In 52%, Se 48%"}, {"frequency_cm-1": 156, "symmetry": "B1u", "relative_intensity": null, "raman_active": false, "kinetic_energy": "Se 100%", "motion": "stretches In–Se"}, {"frequency_cm-1": 171, "symmetry": "Eg", "relative_intensity": null, "raman_active": true, "kinetic_energy": "Se 66%, In 34%", "motion": "stretches In–Se"}, {"frequency_cm-1": 176, "symmetry": "A2u (∥ c)", "relative_intensity": 100, "raman_active": false, "kinetic_energy": "In 57%, Se 43%", "motion": "stretches In–Se"}, {"frequency_cm-1": 184, "symmetry": "A1g", "relative_intensity": null, "raman_active": true, "kinetic_energy": "Se 100%", "motion": "stretches In–Se"}, {"frequency_cm-1": 197, "symmetry": "Eu (⊥ c)", "relative_intensity": 68, "raman_active": false, "kinetic_energy": "Se 58%, In 42%", "motion": "stretches In–Se"}, {"frequency_cm-1": 235, "symmetry": "B2g", "relative_intensity": null, "raman_active": true, "kinetic_energy": "Se 52%, In 48%", "motion": "stretches In–Se"}]}, "structure": {"cell": {"a": 8.06, "c": 6.858}, "sites": [["Tl", "4a", 0, 0, 0.25], ["In", "4b", 0, 0.5, 0.25], ["Se", "8h", 0.1736, 0.6736, 0]], "relaxed_in": "r²SCAN+rVV10", "starting_structure": "a measured one from the Crystallography Open Database"}, "ground_state": {"method": "r²SCAN+rVV10", "program": "dft", "energy_above_hull_meV_per_atom": 0, "magnetic_order": "none"}, "notes_on_the_results": {"notes": ["By symmetry, the optical modes are A1g + B1g + 2B2g + 3Eg, seen in Raman spectra alone; 2A2u + 3Eu, seen in infrared spectra alone; and 2A2g + B1u, seen in neither.", "The Born charges, as means over directions and each element's atoms, are 2.33 for Tl, 2.85 for In and −2.59 for Se. A line's dipole needn't follow from the mean Born charges, since their principal values run from 2.35 to 3.84 for In."]}, "run_times": {"this_property": ["r²SCAN+rVV10 finite-difference Γ-point phonons with their ground state (8 atoms, 5×5×5 k-mesh): 6 s on one H100 GPU.", "r²SCAN+rVV10 finite-difference Γ-point phonons with their ground state (8 atoms, 360 k-points): 3.4 min on 4 vCPUs (AMD EPYC 9R45).", "r²SCAN DFPT permittivity and Born charges with their ground state (8 atoms, 5×5×5 k-mesh, 7×7×7 k-mesh for the density and further k-points of its own for the field's response): 3.6 min on 4 vCPUs (Intel Xeon Platinum 8259CL).", "Together these used 28 vCPU-minutes and 6 s of an H100."]}}